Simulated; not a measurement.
{"what": "The passage of one Pt atom through monolayer 1H-MoS₂ with no defect, at 4% biaxial tension.", "series": ["Metals through monolayer 1H-MoS₂ with no defect, at 4% biaxial tension (the metal changes)", "Pt through monolayer 1H-MoS₂ with no defect, under biaxial tension (the strain changes)"], "method": "Plane-wave PAW DFT in our DFT code, with a smooth cutoff about 570 eV, Gaussian smearing of 0.01 eV, a dipole correction and a search for lower electronic states at each minimum and top. Structures, and every value that names no other method, are from r²SCAN+rVV10 on Γ alone, at its own lattice constant. The values of HSE06+rVV10, rev-vdW-DF2, RPBE are single points at those structures, and not their own minima or saddles. HSE06's rVV10 has our DFT code's own fitted damping. RPBE has no dispersion. Each value under energies includes the change that r²SCAN+rVV10 gave on a Γ-centred 3×3 k-mesh. The periodic cell is neutral, with one guest, and the sheet free-standing, with no substrate, metal film or field. Energies are static, with no zero-point or thermal terms, and with collinear spin and no spin–orbit coupling.", "search": "The learned potential PET-MAD-S 1.6 proposed the structures: it dropped the atom on up to ten spots of each face (or of one, where they're alike) and put it at 16 random places in the sheet, all within 2.5 Å of the cell's middle, and relaxed 9 ways through, of which 1 had its minima relaxed in DFT. The minima and tops given here were then relaxed in r²SCAN+rVV10, with every atom free and the cell fixed, the tops by a climbing elastic band. The atom was also dropped on any of the usual sites that those lacked in r²SCAN+rVV10 itself. The path is the lowest over all those hops, which may be joined through copies by symmetry. Hops that looked far lower than the highest weren't climbed. No path was tried on which the atom stays behind in place of one of the sheet's, so a lower route may exist.", "lab_check": "The barriers are unchecked, as we found no measured one for a metal's passage through a known opening. Against related measurements, mostly on supported sheets or bulk crystals, r²SCAN+rVV10 missed two of our marks. Taking a top under the free atom's energy plus 0.3 eV as passable, it gave 4 of 5 reported outcomes (3 of them inferred with DFT's help), but not the only one that was blocked, Au at bilayer silica. For K on graphene it gave a binding 46% (0.46 eV) stronger, and a height just over 7% lower, than those on graphite, against marks of 25% and 7%. It met our marks on 6 bond lengths in graphene's holes (1.2% off on average; 4 are EXAFS fits of N-doped carbon powders) and on adatoms' sites and magnetism (5 of 6 right, but not Co's site).", "known_errors": "The search can miss a lower path or minimum. A second one, with other random starts and twice the effort, moved 5 of 58 random cases' barriers by over 0.1 eV: one down by 0.4 eV (53%), and four up by 8 to 14%. Another learned potential led DFT to a barrier over 0.1 eV lower in 2 of 27 (by 4 to 5%), and to such a deeper minimum in 1 of 28 (by 7% of its binding). Cells about twice as large moved 10 barriers by 0.05 eV on average (1.5% of their mean, but 45% of the smallest), and their binding energies by up to 7%, though the cases that depend most on the k-mesh weren't among them. In 4 cases VASP, on the same structures, differed by up to 0.02 eV in the barrier (at most 8%) and up to 0.13 eV in the binding energy (29% of that one).", "definitions": "A minimum counts if the guest has pulled none of the sheet's atoms from its place, or else only where no other was found. A landing is the lowest such one that an atom dropped from that side relaxed into, which can lie within the sheet, or at which the proposed paths stopped at over 2.1 Å from the middle on that side, if the way from there has the same top. A barrier is the path's top over that landing, so it leaves out the energy to get away again afterwards. The binding energy is the free atom's and the empty sheet's, less that of the deepest minimum that counts, which needn't lie on the path. A height is over the sheet's middle plane, as that lies about the atom. The solid metal is fcc Pt.", "empty_sheet": {"cell": "Mo27S54", "unstrained_lattice_constant_A": 3.172, "faces_are_alike": true, "widest_straight_channel_radius_to_the_nuclei_A": 1.9, "cell_moment_muB": {"r²SCAN+rVV10": 0.0, "HSE06+rVV10": 0.0, "rev-vdW-DF2": 0.0, "RPBE": 0.0}, "highest_filled_and_lowest_empty_level_from_the_upper_vacuum_eV": {"r²SCAN+rVV10": [-5.91, -5.02], "HSE06+rVV10": [-6.21, -4.96]}}, "free_atom_moment_muB": {"r²SCAN+rVV10": 2.0, "HSE06+rVV10": 2.0, "rev-vdW-DF2": 2.0, "RPBE": 2.0}, "outcome": "In r²SCAN+rVV10 the cell's moment is 0 μB at the upper landing and 2 at the top, so the barrier assumes that the spin changes freely on the way.", "energies": {"barrier_from_above_eV": {"r²SCAN+rVV10": 1.99, "HSE06+rVV10": 1.76, "rev-vdW-DF2": 2.16, "RPBE": 2.41}, "binding_energy_eV": {"r²SCAN+rVV10": 3.4, "HSE06+rVV10": 3.16, "rev-vdW-DF2": 3.36, "RPBE": 2.43}, "top_over_the_free_atom_eV": {"r²SCAN+rVV10": -1.41, "HSE06+rVV10": -1.39, "rev-vdW-DF2": -1.2, "RPBE": -0.01}, "deepest_minimum_over_the_solid_metal_eV": {"r²SCAN+rVV10": 2.71}, "top_over_the_solid_metal_eV": {"r²SCAN+rVV10": 4.7}}, "agreement": {"barrier_from_above": "The 4 functionals span 0.65 eV (33% of r²SCAN+rVV10's value), and agree on the sign.", "binding_energy": "The 4 functionals span 0.97 eV (29% of r²SCAN+rVV10's value), and agree on the sign.", "top_over_the_free_atom": "The 4 functionals span 1.40 eV (99% of r²SCAN+rVV10's value), and agree on the sign."}, "rates": {"about": "log₁₀ of the passages a second of an atom at the upper landing, by Arrhenius's law with an assumed, and not calculated, attempt frequency of 10¹³ per second. It leaves out getting away on the far side, and the atom's leaving by easier ways.", "at_100_C": {"r²SCAN+rVV10": -13.9, "HSE06+rVV10": -10.8, "rev-vdW-DF2": -16.2, "RPBE": -19.5, "spread_in_decades": 8.8}, "at_400_C": {"r²SCAN+rVV10": -1.9, "HSE06+rVV10": -0.2, "rev-vdW-DF2": -3.2, "RPBE": -5.0, "spread_in_decades": 4.9}}, "landing_from_above": {"height_A": 2.64, "nearest_neighbours_A": {"S": [2.3, 2.3, 2.31], "Mo": [2.65]}, "guest_hirshfeld_moment_muB": 0.0, "guest_bader_charge_e": 0.09, "largest_move_of_a_sheet_atom_A": 0.15, "cell_moment_muB": {"r²SCAN+rVV10": 0.0, "HSE06+rVV10": 0.0, "rev-vdW-DF2": 0.0, "RPBE": 0.0}, "highest_filled_and_lowest_empty_level_from_the_upper_vacuum_eV": {"r²SCAN+rVV10": [-5.68, -4.86], "HSE06+rVV10": [-5.98, -4.81]}}, "top_of_the_path": {"height_A": 1.32, "nearest_neighbours_A": {"S": [2.25, 2.26], "Mo": [2.5, 2.81, 2.85]}, "guest_hirshfeld_moment_muB": 0.08, "guest_bader_charge_e": -0.13, "sheet_bonds_opened": ["Mo–S from 2.44 to 4.02 Å", "Mo–S from 2.44 to 3.24 Å"], "largest_move_of_a_sheet_atom_A": 1.1, "cell_moment_muB": {"r²SCAN+rVV10": 2.0, "HSE06+rVV10": 2.0, "rev-vdW-DF2": 2.0, "RPBE": 2.0}, "highest_filled_and_lowest_empty_level_from_the_upper_vacuum_eV": {"r²SCAN+rVV10": [-5.78, -5.38], "HSE06+rVV10": [-6.09, -5.25]}, "energy_of_bending_the_sheet_alone_eV": 5.46}, "path": {"about": "From above to below, in r²SCAN+rVV10, without the finer mesh. Energies count from the landing from above, and the images' include the smearing's entropy.", "steps": [{"minimum_eV": 0.0, "height_A": 2.64, "nearest_neighbours_A": {"S": [2.3, 2.3, 2.31], "Mo": [2.65]}}, {"hop": "climbed", "top_eV": 0.63, "images_height_A": [2.64, 2.56, 2.4, 2.18, 1.94, 1.99, 2.1], "images_eV": [0.0, 0.15, 0.39, 0.63, 0.5, 0.48, 0.41], "images_cell_moment_muB": [0, 0, 0, 0, 0, 0, 0]}, {"minimum_eV": 0.41, "height_A": 2.1, "nearest_neighbours_A": {"S": [2.23, 2.23, 2.23], "Mo": [2.87, 2.88, 2.88]}}, {"hop": "climbed", "top_eV": 1.92, "images_height_A": [2.1, 1.81, 1.45, 1.32, 0.99, 0.35, -0.0], "images_eV": [0.41, 0.52, 0.82, 1.92, 1.85, 1.79, 1.35], "images_cell_moment_muB": [0.0, 0.0, 0.0, 2.0, 0.0, 0.0, 0.0]}, {"minimum_eV": 1.35, "height_A": -0.0, "nearest_neighbours_A": {"S": [2.29, 2.29, 2.42, 2.42], "Mo": [2.48, 2.69, 2.73]}}, {"hop": "a copy of another by symmetry", "top_eV": 1.92, "images_height_A": [0.0, -0.35, -0.99, -1.32, -1.45, -1.81, -2.1], "images_eV": [1.35, 1.79, 1.85, 1.92, 0.82, 0.52, 0.41], "images_cell_moment_muB": [0.0, 0.0, 0.0, 2.0, 0.0, 0.0, 0.0]}, {"minimum_eV": 0.41, "height_A": -2.1, "nearest_neighbours_A": {"S": [2.23, 2.23, 2.23], "Mo": [2.87, 2.88, 2.88]}}, {"hop": "a copy of another by symmetry", "top_eV": 0.63, "images_height_A": [-2.1, -1.99, -1.94, -2.18, -2.4, -2.56, -2.64], "images_eV": [0.41, 0.48, 0.5, 0.63, 0.39, 0.15, 0.0], "images_cell_moment_muB": [0, 0, 0, 0, 0, 0, 0]}, {"minimum_eV": 0.0, "height_A": -2.64, "nearest_neighbours_A": {"S": [2.3, 2.3, 2.31], "Mo": [2.65]}}]}, "structures": {"about": "Cartesian positions in Å, from r²SCAN+rVV10, of the guest and of 24 of the sheet's atoms about its way.", "cell": [[14.847, 8.572, 0.0], [-14.847, 8.572, 0.0], [0.0, 0.0, 17.0]], "empty": ["Mo 3.30 1.90 0.00", "Mo 0.00 1.90 0.00", "S 1.65 0.95 1.52", "S 1.65 0.95 -1.52", "S 0.00 3.81 1.52", "S 0.00 3.81 -1.52", "Mo -3.30 -3.81 0.00", "S -1.65 -4.76 1.52", "S -1.65 -4.76 -1.52", "Mo 0.00 -3.81 0.00", "Mo -1.65 -0.95 0.00", "S 0.00 -1.90 1.52", "S 0.00 -1.90 -1.52", "Mo 1.65 -0.95 0.00", "S 3.30 -1.91 1.52", "S 3.30 -1.91 -1.52", "Mo -4.95 -0.95 0.00", "S -3.30 -1.90 1.52", "S -3.30 -1.90 -1.52", "S -4.95 0.95 1.52", "S -4.95 0.95 -1.52", "Mo -3.30 1.91 0.00", "S -1.65 0.95 1.52", "S -1.65 0.95 -1.52"], "landing_from_above": ["Pt -1.65 -0.95 2.69", "Mo 3.31 1.91 0.00", "Mo 0.02 1.92 0.01", "S 1.67 0.96 1.52", "S 1.65 0.95 -1.51", "S 0.01 3.83 1.52", "S 0.00 3.81 -1.52", "Mo -3.31 -3.84 0.01", "S -1.65 -4.78 1.52", "S -1.65 -4.77 -1.51", "Mo 0.01 -3.84 0.01", "Mo -1.65 -0.95 0.04", "S 0.11 -1.97 1.60", "S -0.01 -1.90 -1.47", "Mo 1.68 -0.95 0.01", "S 3.33 -1.91 1.52", "S 3.30 -1.90 -1.52", "Mo -4.98 -0.95 0.01", "S -3.41 -1.97 1.60", "S -3.29 -1.90 -1.47", "S -4.96 0.96 1.52", "S -4.95 0.95 -1.51", "Mo -3.32 1.92 0.01", "S -1.65 1.08 1.60", "S -1.65 0.94 -1.47"], "top_of_the_path": ["Pt -0.58 -0.31 1.47", "Mo 3.30 1.88 0.06", "Mo 0.02 2.14 0.15", "S 1.70 0.97 1.66", "S 1.58 0.89 -1.33", "S 0.03 4.06 1.57", "S 0.04 3.91 -1.50", "Mo -3.39 -3.92 -0.02", "S -1.66 -4.79 1.50", "S -1.63 -4.74 -1.51", "Mo 0.11 -3.92 0.04", "Mo -2.61 -0.40 0.00", "S 0.42 -2.30 1.86", "S -0.03 -1.94 -1.22", "Mo 1.79 -1.10 0.19", "S 3.49 -2.02 1.59", "S 3.32 -1.95 -1.48", "Mo -5.16 -1.18 -0.02", "S -3.51 -2.07 1.53", "S -3.45 -2.01 -1.54", "S -4.81 0.85 1.43", "S -4.82 0.85 -1.49", "Mo -3.26 2.20 -0.02", "S -1.74 1.60 1.77", "S -1.60 1.24 -1.47"]}, "run_times": ["relaxation with r²SCAN+rVV10 in our DFT code (3 atoms): 6 s on 8 vCPUs (AMD EPYC).", "starting structures, relaxed by the learned potential PET-MAD-S 1.6 (81 atoms): 59 s on 4 vCPUs (AMD EPYC).", "r²SCAN+rVV10 relaxations in our DFT code, with searches for lower electronic states, 10 runs (81 to 82 atoms): 165 to 734 s each on 16 vCPUs (AMD EPYC, Intel Xeon).", "a search for resting places and paths, by the learned potential PET-MAD-S 1.6 (82 atoms): 1,205 s on 8 vCPUs (AMD EPYC).", "r²SCAN+rVV10 climbing elastic band in our DFT code, with a search for lower electronic states at its top, 2 runs (82 atoms): 500 to 2,648 s each on 16 vCPUs (AMD EPYC).", "single points in our DFT code, with searches for lower electronic states, by r²SCAN+rVV10, rev-vdW-DF2, RPBE, 4 runs (1 to 82 atoms): 229 to 2,005 s each on 16 vCPUs (AMD EPYC).", "HSE06+rVV10 single point in our DFT code, started from r²SCAN+rVV10's, with searches for lower electronic states, 2 runs (82 atoms): 55 to 110 s each on one H100.", "single points in our DFT code, with searches for lower electronic states, by r²SCAN+rVV10 (81 atoms): 1,154 s on 16 vCPUs (Intel Xeon).", "HSE06+rVV10 single point in our DFT code, started from r²SCAN+rVV10's, with searches for lower electronic states, 2 runs (1 to 81 atoms): 38 to 45 s each on one H200.", "r²SCAN+rVV10 relaxation of the solid metal in our DFT code (1 atoms): 10 s on 8 vCPUs (AMD EPYC)."]}